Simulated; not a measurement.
{"formula": "FeNi3B2", "space_group": "Fmm2", "property": "orbital make-up of the electronic states", "method": {"name": "r²SCAN, with Löwdin's projections of the states", "program": "our DFT code", "known_error": "In our tests on 61 crystals, our DFT code and VASP agreed within 0.05 eV on a centre and 1 point on a share nine times in ten, but another choice of orbitals often changes a share by 10 to 60% of itself, and typically moves a centre by 0.1 eV, or by 0.3 for an early metal's d and 0.7 for a metal's p."}, "notes": ["Our DFT code projects the states on free atoms' orbitals, made orthogonal by Löwdin's method, and our own script averages over energy, so counts and shares are approximate.", "A shell's centre is the mean energy of the middle 80% of its filled states, over all its element's atoms, and its marks are the means around their 10% and 90% points. Its count includes its share of the bonds, so a formally empty shell has one too.", "Energies are from the Fermi level, and states are counted down to −12 eV, or −17 for B 2p. A shell may have gaps between its marks, so its centre is a mean and needn't be a level. Weight in a distant band can pull a mark far out, and the centre too.", "Densities of states are of both spins, and are converged to about 5%, except beside narrow peaks and in dips. Those at the Fermi level are averaged over about 0.1 eV, so beside a steep edge they take in its tail.", "The rest of the states lies in shells that aren't named, such as most elements' outer s, or in no orbital, as between the atoms. Most metals' empty p shells aren't projected on, so their neighbours' counts and shares take in part of that weight.", "The remaining notes are on the crystal's structure and ground state.", "r²SCAN puts the magnetic metals Cr, Fe and Co too low in energy beside many of their compounds, so one that has been made can seem unstable, most of all where that element is among its competing phases.", "r²SCAN can give a metal moments that are too large, or that the real one lacks, and can choose the wrong order."], "caution": "The crystal's structure or ground state is in some doubt; see the notes after the results.", "values": {"filled_shells": {"Fe 3d": {"electrons_per_atom": 6.7, "centre_eV": -3.17, "lower_mark_eV": -5.5, "upper_mark_eV": -0.7}, "Ni 3d": {"electrons_per_atom": 8.8, "centre_eV": -2.47, "lower_mark_eV": -4.7, "upper_mark_eV": -0.7}, "B 2p": {"electrons_per_atom": 2.8, "centre_eV": -5.34, "lower_mark_eV": -9.1, "upper_mark_eV": -2.0}}, "states_at_the_fermi_level_per_eV_per_atom": 0.6, "mean_states_per_eV_per_atom_in_ranges_from_the_fermi_level": {"−1.5 to 0 eV": 1.08, "−0.3 to 0 eV": 0.72, "0 to 0.3 eV": 0.55, "0 to 1.5 eV": 0.49}, "shares_at_the_fermi_level_percent": {"Ni 3d": 52, "Fe 3d": 32, "B 2p": 10, "the rest": 7}, "states_at_the_fermi_level_per_eV_per_atom_of_its_element": {"Fe 3d": 1.15, "Ni 3d": 0.62, "B 2p": 0.18}}, "structure": {"cell": {"a": 4.16, "b": 7.195, "c": 7.001}, "sites": [["Fe", "4a", 0, 0, 0], ["Ni", "4a", 0, 0, 0.3314], ["Ni", "8c", 0, 0.1666, 0.6638], ["B", "8b", 0.25, 0.25, 0.4129]], "relaxed_in": "r²SCAN", "starting_structure": "a calculated one from the Open Quantum Materials Database"}, "ground_state": {"method": "r²SCAN", "program": "our DFT code", "energy_above_hull_meV_per_atom": 49, "magnetic_order": "ferromagnetic", "kind_of_order_is_decided_in_this_method": false}, "notes_on_the_results": {"notes": ["Within 1.5 eV of the Fermi level the density of states, per eV and atom and averaged over about 0.1 eV, is highest (1.99) at the lower end of that range. Within 1.5 eV of the Fermi level it is lowest (0.34) at the upper end of that range.", "The remaining notes are on the crystal's structure and ground state.", "The magnetic order is undecided, since the lowest states are too close to rank with confidence."]}, "run_times": {"this_property": ["Our DFT code, r²SCAN single point with density of states (6 atoms, 11×11×11 k-mesh, 20×20×20 k-mesh for the density of states, spin-polarised): 84 s on 16 vCPUs (AMD EPYC)."]}}